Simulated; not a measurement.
{"title": "Diffusion of Cr through W₂C, by W vacancies", "series": ["Cr in conducting carbides, on a metal's site", "Guests in W₂C, on the W site"], "method": "Plane-wave PAW DFT in our DFT code, in a neutral periodic cell of the ideal crystal, of fixed size, at 0 K, with no zero-point energy or spin–orbit coupling. The learned potential PET-OMat-S 1.0 proposed starting structures, and gives none of the values. r²SCAN relaxed them with quicker settings: a 2×2×2 k-mesh, a smearing of 0.2 eV, coarser grids, larger cores for a host's late metals, and plane waves that fade out around 390 eV. r²SCAN's energies are single points at those structures, on a 6×6×6 mesh (interpolated from a coarser one) with that cutoff at 510 eV and a search for lower electronic and magnetic states, and are extrapolated from a smearing of 0.1 eV to none. PBEsol, RPBE and optB86b-vdW gave single points on the coarse mesh, with spin only where r²SCAN has moments and with those structures stretched to each one's own lattice, and take r²SCAN's correction for the mesh.", "search": "The potential found 26 forms and tried 100 paths between them. r²SCAN then made 21 relaxations, screened the saddles that could matter by single points, and made 16 climbing-image elastic bands, from bent starts. No saddle's vibrations were calculated. The search allows one vacancy, within 5.3 Å of the guest, and at most one host atom on a wrong site, so it leaves out clusters of vacancies. This is diffusion through the perfect lattice, while in a real film grain boundaries are often much faster.", "definitions": "The migration barrier is the highest saddle of the lowest path found on which the guest can travel without end, over the defect's lowest form. The pair has to travel as a whole, so the vacancy must also get round the guest, or leave it and come back. A binding energy is positive where the two attract. The activation energies are the highest saddle over the lone guest on its site, with and without the cost of making the vacancy, and hold at low temperature while few guests are paired. But where a vacancy costs less than the binding energy, most guests on these sites are paired in equilibrium, so the one with equilibrium vacancies counts from the pair, and equals the migration barrier. Clusters aren't allowed for. A guest that prefers another sort of site has to pay that difference too. A removed host atom goes to a reservoir at either of two limits. Each is where the host meets that pure element (body-centred cubic W; diamond) or, if that comes first, where the other element's vacancies cost nothing. Each method has its own limits, which are named as in r²SCAN. These are outer bounds, which ignore antisites, the host's other compounds and any that the guest would form. A relaxation volume is by how much the defect would swell the crystal at a fixed shape (which the bulk modulus also assumes), and directions are on the conventional cell's three axes.", "known_errors": "Against measurements, the main method's activation energies with equilibrium vacancies, taken at a pure element's chemical potential or midway between the two and not at these records' narrower limits, were 51% off on average (2.25 eV, and at worst 101% too high, for Mo in MoSi₂) for 10 cases in TiC, ZrC, NbC, NiAl, MoSi₂, TiSi₂, CoSi₂ and TiN, and 9 were too high. That misses our mark for the values. The other functionals erred alike. The cell's size and the search's limits explain a part. The rest, which wasn't tested, is probably that real samples are off stoichiometry, and diffuse by clusters of defects or along boundaries. So diffusion in a real film may be many decades faster. The barrier wasn't checked apart from the other terms. In tests, a final mesh 1.6 times as dense moved 9 barriers by 0.01 eV on average (0.4% of their size, and 0.03 eV at most), and 21 vacancies' formation energies by 0.03 eV on average (1.4% of their size, and 0.13 eV at most). Cells of twice the size moved 14 barriers by 0.09 eV on average (3.0% of their size, and 0.39 eV at most), and 12 vacancies' formation energies by 0.07 eV on average (2.3% of their size, and 0.29 eV at most). VASP in our DFT code's place moved 7 barriers by 0.01 eV on average (0.3% of their size, and 0.02 eV at most), and 4 vacancies' formation energies by 0.01 eV on average (0.3% of their size, and 0.02 eV at most). The search can miss a lower path or form. Of 53 routes that a test searched again, twice as hard and with other potentials, 4 ended with a saddle or a resting form over 0.1 eV lower, and 2 with one that much higher, by up to 23% of the barrier. Binding energies are less sure in proportion. The denser mesh moved 7 of them by 0.03 eV on average (9% of their size, and 0.06 eV at most), and the larger cells moved 10 by 0.04 eV (10%, and 0.14 eV at most).", "host": {"name": "W₂C", "structure": "ε-Fe₂N type, a hexagonal metal with half its octahedral holes filled", "space_group": "P-31m (162)", "r²SCAN lattice constants, Å": [5.226, 5.226, 4.745], "r²SCAN bulk modulus, GPa": 352, "supercell": "108 sites, at least 11.48 Å from their images", "formation energy, eV per atom": {"r²SCAN": -0.03, "PBEsol": -0.08, "RPBE": -0.05, "optB86b-vdW": -0.07}, "r²SCAN mean Bader charges, e": {"W": 0.89, "C": -1.78}, "r²SCAN chemical potentials, in eV from the pure elements'": {"W-rich": {"W": 0.0, "C": -0.08}, "C-rich": {"W": -0.04, "C": 0.0}}}, "values": {"migration barrier, eV": {"r²SCAN": 2.69, "PBEsol": 2.51, "RPBE": 2.5, "optB86b-vdW": 2.42}, "vacancy's formation energy, eV": {"against pure W": {"r²SCAN": 1.42, "PBEsol": 1.89, "RPBE": 1.4, "optB86b-vdW": 1.72}, "W-rich": {"r²SCAN": 1.42, "PBEsol": 1.87, "RPBE": 1.37, "optB86b-vdW": 1.7}, "C-rich": {"r²SCAN": 1.38, "PBEsol": 1.76, "RPBE": 1.32, "optB86b-vdW": 1.63}}, "activation energy with equilibrium vacancies, eV": {"W-rich": {"r²SCAN": 4.03, "PBEsol": 4.21, "RPBE": 3.75, "optB86b-vdW": 3.99}, "C-rich": {"r²SCAN": 3.99, "PBEsol": 4.1, "RPBE": 3.7, "optB86b-vdW": 3.91}}, "binding energy of the lowest pair, eV": {"r²SCAN": 0.08, "PBEsol": 0.17, "RPBE": 0.12, "optB86b-vdW": 0.14}, "activation energy at a fixed concentration of vacancies, eV": {"r²SCAN": 2.61, "PBEsol": 2.34, "RPBE": 2.38, "optB86b-vdW": 2.28}, "r²SCAN binding energy of a pair 4.75 Å apart, partly with the quicker settings, eV": 0.0, "the path's highest hop that moves the guest": {"in which": "the guest moves 2.99 Å", "its top over the lowest pair, eV": {"r²SCAN": 1.75, "PBEsol": 2.22, "RPBE": 1.94, "optB86b-vdW": 2.05}}, "directions": "That barrier is for travel along [0 0 1] or any equivalent. A vacancy that goes further than 5.3 Å from the guest wasn't tried, and might open more directions at that barrier.", "migration barrier in all three dimensions (an upper bound), eV": {"r²SCAN": 2.76, "PBEsol": 2.61, "RPBE": 2.54, "optB86b-vdW": 2.47}, "agreement": "r²SCAN, PBEsol, RPBE and optB86b-vdW put the migration barrier from 2.42 to 2.69 eV, a spread of 10% of r²SCAN's value."}, "rates": {"about": "Each is log₁₀ of a rate in s⁻¹, as ν exp(−E/kT) with that functional's energy. ν is 5 THz, the frequency in a sine-shaped well of the limiting hop's r²SCAN height, length and mass. That leaves out the entropy and the number of equivalent hops, which can add two or more decades, and an error of 0.1 eV is 0.75 decades at 400 °C.", "one pair's passages over the highest saddle": {"100 °C": {"r²SCAN": -23.7, "PBEsol": -21.2, "RPBE": -21.0, "optB86b-vdW": -20.0}, "400 °C": {"r²SCAN": -7.5, "PBEsol": -6.1, "RPBE": -6.0, "optB86b-vdW": -5.4}, "800 °C": {"r²SCAN": 0.0, "PBEsol": 0.9, "RPBE": 1.0, "optB86b-vdW": 1.3}}}, "the lowest form, in r²SCAN": {"form": "The guest is on a site of W, 0.19 Å from its centre. Empty site: W (3.1 Å from the guest).", "guest's nearest atoms' distances, Å": {"C": [2.02, 2.05, 2.06]}, "guest's Bader charge, e": 0.94, "guest's Bader volume, Å³": 10.9, "guest's moment, μB": 2.22, "relaxation volume, Å³": -6.3, "guest's moment in the other methods, μB": {"PBEsol": 0.0, "RPBE": 1.31, "optB86b-vdW": 0.57}, "atoms around the guest (x y z from it, Å)": "C -0.76 -1.32 1.32; C 1.78 0.12 -1.02; C -0.79 1.60 -1.02; W 0.96 -1.39 -2.28; W -1.68 0.14 -2.28; W -2.52 -1.40 0.15; W 0.05 -2.89 0.15; W 0.93 1.61 -2.22; W 2.65 -1.36 0.16; W -2.50 1.61 0.16; W -1.68 0.17 2.48; W 0.99 -1.37 2.48; W 2.66 1.65 0.17; W 0.10 3.13 0.17"}, "the highest saddle, in r²SCAN": {"on a hop in which": "an atom of W moves 1.58 Å", "that atom's nearest atoms' distances, Å": {"C": [2.04, 2.08, 2.51, 2.56], "Cr": [2.46]}, "guest's nearest atoms' distances, Å": {"C": [1.98, 2.07, 2.12], "W": [2.46]}, "guest's Bader charge, e": 0.84, "guest's Bader volume, Å³": 9.7, "guest's moment, μB": 1.32, "relaxation volume, Å³": -6.0, "guest's moment in the other methods, μB": {"PBEsol": 0.0, "RPBE": 0.0, "optB86b-vdW": 0.0}, "atoms around the guest (x y z from it, Å)": "C 1.53 -0.11 -1.25; C -1.11 1.21 -1.27; C -1.06 -1.57 0.96; W -2.07 -1.11 -0.76; W 0.68 1.45 2.29; W 0.64 -1.59 2.23; W 2.43 1.44 -0.09; W -0.25 2.86 -0.08; W 0.66 1.42 -2.42; W 2.42 -1.61 -0.08; W -1.99 -0.15 2.17; W 0.58 -1.58 -2.43; W -0.17 -3.21 -0.02; W -2.89 1.49 -0.20; C 1.52 2.93 1.06"}, "path": {"about": "Energies here are r²SCAN's with the quicker settings, over form A, which is the lowest with the final ones. These hops can be repeated without end, and each round advances the guest by 4.75 Å along [0 0 1] on average.", "forms": {"A": {"energy, eV": 0.0, "form": "The guest is on a site of W, 0.19 Å from its centre. Empty site: W (3.1 Å from the guest)."}, "B": {"energy, eV": 0.08, "form": "The guest is on a site of W, 0.01 Å from its centre. Empty site: W (4.8 Å from the guest)."}, "C": {"energy, eV": 0.29, "form": "The guest is on a site of W, 0.08 Å from its centre. Empty site: W (3.0 Å from the guest)."}, "D": {"energy, eV": 2.47, "form": "The guest is on a site of W, 0.38 Å from its centre. Empty or shared sites: W (3.3 Å from the guest), W (3.4 Å from the guest). An atom of W (2.4 Å from the guest) lies off the sites, 2.07 Å from an atom of C."}, "E": {"energy, eV": 0.19, "form": "The guest is on a site of W, 0.05 Å from its centre. Empty site: W (3.0 Å from the guest)."}, "F": {"energy, eV": 0.28, "form": "The guest is on a site of W, 0.07 Å from its centre. Empty site: W (2.9 Å from the guest)."}}, "hops": [{"from": "B", "to": "C", "in which": "an atom of W moves 2.78 Å", "top, eV": 2.3}, {"from": "C", "to": "D", "in which": "an atom of W moves 1.58 Å", "top, eV": 2.68}, {"from": "D", "to": "E", "in which": "an atom of W moves 1.74 Å", "top, eV": 2.54}, {"from": "E", "to": "F", "in which": "an atom of W moves 2.78 Å", "top, eV": 2.35}, {"from": "F", "to": "F", "in which": "the guest moves 2.79 Å", "top, eV": 1.33}, {"from": "F", "to": "E", "in which": "an atom of W moves 2.78 Å", "top, eV": 2.35}, {"from": "E", "to": "D", "in which": "an atom of W moves 1.74 Å", "top, eV": 2.54}, {"from": "D", "to": "C", "in which": "an atom of W moves 1.58 Å", "top, eV": 2.68}, {"from": "C", "to": "C", "in which": "the guest moves 2.99 Å", "top, eV": 1.76}, {"from": "C", "to": "B", "in which": "an atom of W moves 2.78 Å", "top, eV": 2.3}]}, "run_times": ["r²SCAN relaxation of the perfect supercell, in our DFT code (108 atoms): 67 s on 16 vCPUs (AMD EPYC).", "r²SCAN single points at the full cutoff, on the fine mesh with a search for lower electronic states, and on the coarse mesh, in our DFT code, 2 runs (107 to 108 atoms): 621 to 672 s each on 32 vCPUs (AMD EPYC).", "single points in PBEsol, RPBE, optB86b-vdW, in our DFT code, 2 runs (107 to 108 atoms): 160 to 167 s each on 8 vCPUs (AMD EPYC).", "relaxations of a reference crystal or molecule in each functional, in our DFT code, 8 runs (1 to 9 atoms): 5 to 92 s each on 8 vCPUs (AMD EPYC).", "a search for forms and paths with the learned potential PET-OMat-S 1.0, which only proposes structures (107 atoms): 725 s on 8 vCPUs (Intel Xeon).", "a stretch of the search for the lowest path, which is many r²SCAN relaxations and elastic bands, in our DFT code (107 atoms): 667 s on one H100.", "r²SCAN single points at the full cutoff, on the fine mesh with a search for lower electronic states, and on the coarse mesh, in our DFT code, 8 runs (107 to 108 atoms): 32 to 41 s each on one H100.", "single points in PBEsol, RPBE, optB86b-vdW, in our DFT code, 2 runs (107 to 108 atoms): 28 to 149 s each on one H100.", "a search for single sites' forms with the learned potential PET-OMat-S 1.0, which only proposes structures, 2 runs (107 to 108 atoms): 52 to 412 s each on 4 vCPUs (AMD EPYC, Intel Xeon).", "r²SCAN relaxations of one site, in our DFT code, 2 runs (107 to 108 atoms): 572 to 577 s each on 8 vCPUs (AMD EPYC, Intel Xeon Platinum 8488C)."]}